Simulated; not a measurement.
{"material": "Ti₃Au on Si(110)", "family": "metallic compounds on silicon and germanium", "design": {"semiconductor": "Si", "face": "(110)", "contact": "Ti3Au"}, "name": "Ti₃Au on Si(110)", "semiconductor": "Si", "semiconductor_face": "(110)", "contact": "Ti3Au", "contact_structure": "relaxed from COD 1510314", "contact_space_group": "Pm-3n", "spin": "none, so any magnetic order is left out", "terminating_element": null, "segregated_element": null, "method": "Periodic cells of alternating semiconductor and contact, each with two interfaces and its own orientation of the contact, which takes the strain. The learned potential PET-MAD chose each cell's endings and arrangement. Our DFT code then relaxed all but the semiconductor's middle in r²SCAN (PAW, 480 eV). A barrier joins r²SCAN's Fermi level to the bulk's HSE06 band edges through the electrostatic potential in that middle, with spin–orbit coupling in the valence edge. It and the interface energy are means of the cell's two interfaces. The interface energy is against the bulk semiconductor and the strained contact, whose strain energy is the learned potential's, at the chemical potentials given, which are in the middle of any range that is left free, and against the pure element for any added atoms. That with no reservoir has each cell at the potentials that favour it least, of those that the two crystals allow. A relaxation has settled once its forces are under 0.12 eV/Å and the next step promises under 0.03 eV, or once they are under 0.35 eV/Å and two steps have gained under 0.03 eV.", "check_against_measurements": {"summary": "This method failed its comparison with measurements on such contacts. Against published barriers of 12 compound contacts on Si and Ge, half of them sputtered nitrides and most with one reading, it was 0.30 eV off (root mean square). The difference between two contacts was 0.36 eV off, which is worse than the 0.26 eV of predicting none, and had the right sign in only 7 of 18 pairs that differ by 0.2 eV or more. Three of the nitrides, including the worst miss, had an amorphous layer at the interface, which the calculation lacks, but it fails without them too. SiGe and interface energies are unchecked. So these values are this method's, and aren't known to be a real contact's.", "properties": {}}, "notes": ["every interface is clean and at 0 K; the search lets the outer 3 to 4 Å of each crystal mix, which for a reactive metal can take up most or all of the contact, as that may be only 11 Å thick", "the search is short and can miss the lowest arrangement, and the barriers have no image lowering or band bending", "the k-mesh is shifted to leave out the zone's centre, so states at a band's very edge aren't sampled; a negative barrier means that the Fermi level lies in the band, and its size is rough", "VASP supplied the band edges' small steps from the k-mesh to the true extrema, and the spin–orbit shift"], "caution": "Some of these results are doubtful; see the notes after them.", "electron_barrier_eV": 0.23, "hole_barrier_eV": 0.89, "hse06_band_gap_eV": 1.12, "interface_energy_J_per_m2": 0.27, "interface_energy_with_no_reservoir_J_per_m2": 0.44, "values_are": "means over the cells", "cells_without_a_result": 0, "barrier_standard_error_eV": 0.08, "barrier_standard_error_is": "from the 0.14 eV by which such a contact's cells usually scatter", "chemical_potentials_against_the_elements_eV": {"Si": 0.0, "Ti": -0.27, "Au": -0.8}, "cells": [{"contact_face": "(100)", "contact_strains_percent": [7.0, 0.9], "area_angstrom2": 83.7, "formula": "Au15Si112Ti52", "electron_barrier_eV": 0.13, "hole_barrier_eV": 0.99, "interface_energy_J_per_m2": 0.22, "depth_of_the_deepest_atom_whose_bonding_differs_from_the_bulks_angstrom": 3.9, "k_mesh": [6, 2, 1], "largest_force_eV_per_angstrom": 0.061, "relaxation_settled": true, "thickest_mixed_layer_angstrom": 1.9, "contact_atoms": 67, "contact_atoms_over_3.6_angstrom_from_the_semiconductors": 39, "structure_from_the_learned_potential": {"lattice_angstrom": [[0.0, 5.44, 0.0], [-15.386, 0.0, 0.0], [-4.512, 2.7, 39.217]], "species": ["Ti", "Ti", "Ti", "Ti", "Au", "Au", "Ti", "Au", "Ti", "Ti", "Ti", "Ti", "Ti", "Ti", "Ti", "Si", "Si", "Si", "Si", "Si", "Si", "Si", "Si", "Ti", "Ti", "Si", "Si", "Si", "Si", "Si", "Si", "Si", "Si", "Si", "Si", "Si", "Si", "Si", "Si", "Si", "Si", "Si", "Si", "Si", "Si", "Si", "Si", "Si", "Si", "Si", "Si", "Si", "Si", "Si", "Si", "Si", "Si", "Si", "Si", "Si", "Si", "Si", "Si", "Si", "Si", "Si", "Si", "Si", "Si", "Si", "Si", "Si", "Si", "Si", "Si", "Si", "Si", "Si", "Si", "Si", "Si", "Si", "Si", "Si", "Si", "Si", "Si", "Si", "Si", "Si", "Si", "Si", "Si", "Si", "Si", "Si", "Si", "Si", "Si", "Si", "Si", "Si", "Si", "Si", "Si", "Si", "Si", "Si", "Si", "Si", "Si", "Si", "Si", "Si", "Si", "Si", "Si", "Si", "Si", "Si", "Si", "Ti", "Si", "Si", "Ti", "Si", "Si", "Si", "Si", "Si", "Si", "Ti", "Ti", "Ti", "Ti", "Ti", "Ti", "Ti", "Au", "Ti", "Au", "Au", "Ti", "Ti", "Ti", "Ti", "Au", "Au", "Au", "Ti", "Ti", "Ti", "Ti", "Ti", "Ti", "Ti", "Ti", "Ti", "Ti", "Ti", "Ti", "Ti", "Ti", "Ti", "Au", "Au", "Au", "Ti", "Ti", "Ti", "Au", "Au", "Au", "Ti", "Ti", "Ti", "Ti", "Ti", "Ti"], "cartesian_positions_angstrom": [[-7.086, 1.055, -14.925], [-1.94, 0.913, -14.906], [-12.168, 1.081, -14.84], [-10.836, 3.787, -13.785], [-4.493, 0.998, -13.792], [-14.751, 1.085, -13.738], [-8.326, 3.807, -13.747], [-9.614, 1.111, -13.741], [-0.72, 3.69, -13.674], [-3.272, 3.656, -13.596], [-5.828, 3.697, -13.607], [-13.444, 3.766, -13.399], [-6.949, 1.087, -12.156], [-12.341, 1.144, -12.04], [-2.034, 0.463, -11.938], [-14.984, 4.994, -11.782], [-4.573, 4.951, -11.734], [-9.528, 2.523, -11.68], [-4.615, 2.373, -11.674], [-14.918, 2.445, -11.615], [-11.664, 3.828, -11.463], [-7.298, 3.759, -11.416], [-1.947, 3.237, -11.392], [-9.5, 5.215, -11.44], [-13.582, 3.916, -9.939], [-13.503, 1.281, -9.673], [-5.682, 1.517, -9.694], [-7.538, 5.414, -9.658], [-11.427, 5.38, -9.64], [-2.024, 1.572, -9.584], [-3.839, 0.056, -9.567], [-0.203, 0.087, -9.563], [-9.51, 1.377, -9.544], [-13.442, 2.64, -7.688], [-15.409, 4.034, -7.719], [-3.835, 4.103, -7.682], [-11.54, 4.049, -7.695], [-5.766, 2.773, -7.712], [-7.642, 4.139, -7.676], [-9.566, 2.761, -7.684], [-1.952, 2.735, -7.594], [-13.465, 1.327, -5.751], [-9.606, 1.367, -5.775], [-5.762, 1.389, -5.789], [-1.921, 1.325, -5.736], [-11.53, -0.003, -5.781], [-7.678, 0.029, -5.751], [-3.86, 0.01, -5.76], [0.007, -0.025, -5.792], [-11.539, 4.08, -3.846], [-7.693, 4.08, -3.846], [-3.846, 4.08, -3.846], [0.0, 4.08, -3.846], [-9.616, 2.72, -3.846], [-5.77, 2.72, -3.846], [-1.923, 2.72, -3.846], [-13.462, 2.72, -3.846], [-9.616, 1.36, -1.923], [-5.77, 1.36, -1.923], [-1.923, 1.36, -1.923], [-13.462, 1.36, -1.923], [-7.693, 0.0, -1.923], [-3.846, 0.0, -1.923], [0.0, 0.0, -1.923], [-11.539, 0.0, -1.923], [-7.693, 4.08, 0.0], [-3.846, 4.08, 0.0], [0.0, 4.08, 0.0], [-11.539, 4.08, 0.0], [-5.77, 2.72, 0.0], [-1.923, 2.72, 0.0], [-13.462, 2.72, 0.0], [-9.616, 2.72, 0.0], [-5.77, 1.36, 1.923], [-1.923, 1.36, 1.923], [-13.462, 1.36, 1.923], [-9.616, 1.36, 1.923], [-3.846, 0.0, 1.923], [0.0, 0.0, 1.923], [-11.539, 0.0, 1.923], [-7.693, 0.0, 1.923], [-3.846, 4.08, 3.846], [0.0, 4.08, 3.846], [-11.539, 4.08, 3.846], [-7.693, 4.08, 3.846], [-1.923, 2.72, 3.846], [-13.462, 2.72, 3.846], [-9.616, 2.72, 3.846], [-5.77, 2.72, 3.846], [-1.929, 1.363, 5.768], [-13.47, 1.353, 5.764], [-9.615, 1.35, 5.77], [-5.77, 1.361, 5.774], [-0.009, 0.006, 5.77], [-11.541, 0.0, 5.758], [-7.693, 0.003, 5.767], [-3.853, 0.003, 5.771], [-11.549, 4.038, 7.647], [-7.707, 4.037, 7.664], [-1.918, 2.746, 7.675], [-13.488, 2.723, 7.677], [-3.847, 4.082, 7.697], [-15.388, 4.105, 7.706], [-5.77, 2.712, 7.71], [-9.622, 2.686, 7.713], [-11.585, 5.443, 9.506], [-1.889, 1.411, 9.597], [-13.467, 1.371, 9.596], [-7.691, 5.346, 9.6], [-3.812, 0.032, 9.606], [-5.789, 1.315, 9.617], [-15.399, 0.044, 9.629], [-9.657, 1.301, 9.636], [-3.76, 4.084, 11.462], [-9.834, 2.8, 11.475], [-13.47, 2.759, 11.486], [-11.658, 4.279, 11.494], [-5.675, 2.646, 11.56], [-1.789, 2.683, 11.58], [-7.746, 3.986, 11.581], [-15.314, 4.216, 11.603], [-7.828, 1.18, 11.853], [-11.586, 0.482, 13.306], [-1.555, 1.023, 13.337], [-3.751, 2.482, 13.36], [-5.916, 1.095, 13.386], [-9.166, 5.15, 13.529], [-14.269, 5.086, 13.581], [-3.776, 5.226, 13.601], [-14.221, 2.209, 13.648], [-9.24, 2.248, 13.691], [-11.682, 3.136, 13.831], [-6.6, 3.852, 13.951], [-1.21, 3.79, 14.071], [-7.694, 1.024, 15.316], [-12.913, 0.915, 15.502], [-0.09, 0.959, 15.528], [-10.358, 0.941, 15.581], [-3.87, 3.808, 15.667], [-2.585, 1.072, 15.669], [-8.99, 3.774, 15.647], [-14.139, 3.7, 15.697], [-5.088, 1.046, 15.707], [-6.416, 3.778, 16.765], [-11.576, 3.614, 16.803], [-1.346, 3.764, 16.846], [-11.592, 0.979, 18.034], [-6.478, 1.04, 18.03], [-1.3, 1.034, 18.096], [-9.005, 5.1, 18.059], [-3.885, 5.154, 18.173], [-14.133, 5.087, 18.092], [-8.999, 2.372, 18.021], [-3.884, 2.437, 18.097], [-14.142, 2.352, 18.086], [-11.573, 3.713, 19.287], [-6.458, 3.748, 19.287], [-1.324, 3.754, 19.326], [-12.875, 1.029, 20.56], [-7.763, 1.012, 20.548], [-2.637, 1.049, 20.586], [-10.27, 1.008, 20.526], [-5.174, 1.04, 20.569], [-15.416, 1.038, 20.602], [-9.014, 3.722, 20.539], [-3.89, 3.751, 20.603], [-14.146, 3.743, 20.556], [-11.575, 3.737, 21.807], [-6.449, 3.718, 21.818], [-1.33, 3.762, 21.868], [-11.549, 1.022, 23.042], [-6.466, 0.981, 23.08], [-1.355, 1.047, 23.114], [-9.002, 5.075, 23.026], [-3.882, 5.115, 23.07], [-14.138, 5.153, 22.976], [-9.013, 2.346, 23.033], [-3.877, 2.38, 23.11], [-14.136, 2.432, 23.055]]}, "structure_relaxed_in_r2scan": {"lattice_angstrom": [[0.0, 5.44, 0.0], [-15.386, 0.0, 0.0], [-4.506, 2.678, 39.202]], "species": ["Ti", "Ti", "Ti", "Ti", "Au", "Au", "Ti", "Au", "Ti", "Ti", "Ti", "Ti", "Ti", "Ti", "Ti", "Si", "Si", "Si", "Si", "Si", "Si", "Si", "Si", "Ti", "Ti", "Si", "Si", "Si", "Si", "Si", "Si", "Si", "Si", "Si", "Si", "Si", "Si", "Si", "Si", "Si", "Si", "Si", "Si", "Si", "Si", "Si", "Si", "Si", "Si", "Si", "Si", "Si", "Si", "Si", "Si", "Si", "Si", "Si", "Si", "Si", "Si", "Si", "Si", "Si", "Si", "Si", "Si", "Si", "Si", "Si", "Si", "Si", "Si", "Si", "Si", "Si", "Si", "Si", "Si", "Si", "Si", "Si", "Si", "Si", "Si", "Si", "Si", "Si", "Si", "Si", "Si", "Si", "Si", "Si", "Si", "Si", "Si", "Si", "Si", "Si", "Si", "Si", "Si", "Si", "Si", "Si", "Si", "Si", "Si", "Si", "Si", "Si", "Si", "Si", "Si", "Si", "Si", "Si", "Si", "Si", "Si", "Ti", "Si", "Si", "Ti", "Si", "Si", "Si", "Si", "Si", "Si", "Ti", "Ti", "Ti", "Ti", "Ti", "Ti", "Ti", "Au", "Ti", "Au", "Au", "Ti", "Ti", "Ti", "Ti", "Au", "Au", "Au", "Ti", "Ti", "Ti", "Ti", "Ti", "Ti", "Ti", "Ti", "Ti", "Ti", "Ti", "Ti", "Ti", "Ti", "Ti", "Au", "Au", "Au", "Ti", "Ti", "Ti", "Au", "Au", "Au", "Ti", "Ti", "Ti", "Ti", "Ti", "Ti"], "cartesian_positions_angstrom": [[-7.092, 1.116, -14.929], [-1.937, 0.951, -14.89], [-12.181, 1.134, -14.838], [-10.853, 3.832, -13.781], [-4.505, 1.038, -13.823], [-14.758, 1.088, -13.778], [-8.334, 3.878, -13.747], [-9.622, 1.178, -13.769], [-0.698, 3.701, -13.621], [-3.274, 3.683, -13.615], [-5.831, 3.751, -13.625], [-13.444, 3.785, -13.425], [-6.923, 1.174, -12.182], [-12.364, 1.187, -12.026], [-2.014, 0.387, -11.941], [-14.926, 5.048, -11.769], [-4.549, 4.991, -11.754], [-9.497, 2.58, -11.653], [-4.616, 2.432, -11.672], [-14.881, 2.44, -11.605], [-11.658, 3.833, -11.438], [-7.289, 3.793, -11.421], [-1.997, 3.225, -11.395], [-9.52, 5.248, -11.47], [-13.6, 3.917, -9.9], [-13.518, 1.28, -9.665], [-5.688, 1.508, -9.705], [-7.537, 5.395, -9.652], [-11.45, 5.428, -9.654], [-2.026, 1.578, -9.597], [-3.843, 0.063, -9.584], [-0.219, 0.08, -9.57], [-9.5, 1.375, -9.555], [-13.432, 2.61, -7.658], [-15.398, 4.026, -7.713], [-3.838, 4.104, -7.693], [-11.549, 4.048, -7.724], [-5.771, 2.76, -7.716], [-7.654, 4.135, -7.675], [-9.582, 2.753, -7.681], [-1.946, 2.734, -7.604], [-13.466, 1.314, -5.735], [-9.616, 1.362, -5.776], [-5.763, 1.386, -5.79], [-1.922, 1.325, -5.744], [-11.532, -0.023, -5.794], [-7.684, 0.028, -5.752], [-3.86, 0.005, -5.765], [0.004, -0.035, -5.794], [-11.539, 4.08, -3.846], [-7.693, 4.08, -3.846], [-3.846, 4.08, -3.846], [0.0, 4.08, -3.846], [-9.616, 2.72, -3.846], [-5.77, 2.72, -3.846], [-1.923, 2.72, -3.846], [-13.462, 2.72, -3.846], [-9.616, 1.36, -1.923], [-5.77, 1.36, -1.923], [-1.923, 1.36, -1.923], [-13.462, 1.36, -1.923], [-7.693, 0.0, -1.923], [-3.846, 0.0, -1.923], [0.0, 0.0, -1.923], [-11.539, 0.0, -1.923], [-7.693, 4.08, 0.0], [-3.846, 4.08, 0.0], [0.0, 4.08, 0.0], [-11.539, 4.08, 0.0], [-5.77, 2.72, 0.0], [-1.923, 2.72, 0.0], [-13.462, 2.72, 0.0], [-9.616, 2.72, 0.0], [-5.77, 1.36, 1.923], [-1.923, 1.36, 1.923], [-13.462, 1.36, 1.923], [-9.616, 1.36, 1.923], [-3.846, 0.0, 1.923], [0.0, 0.0, 1.923], [-11.539, 0.0, 1.923], [-7.693, 0.0, 1.923], [-3.846, 4.08, 3.846], [0.0, 4.08, 3.846], [-11.539, 4.08, 3.846], [-7.693, 4.08, 3.846], [-1.923, 2.72, 3.846], [-13.462, 2.72, 3.846], [-9.616, 2.72, 3.846], [-5.77, 2.72, 3.846], [-1.926, 1.36, 5.771], [-13.469, 1.354, 5.769], [-9.619, 1.346, 5.769], [-5.769, 1.358, 5.776], [-0.004, -0.003, 5.775], [-11.542, -0.01, 5.766], [-7.692, -0.002, 5.767], [-3.851, -0.004, 5.775], [-11.544, 4.032, 7.664], [-7.703, 4.026, 7.654], [-1.921, 2.741, 7.68], [-13.483, 2.713, 7.689], [-3.852, 4.076, 7.704], [-15.385, 4.097, 7.714], [-5.769, 2.691, 7.725], [-9.617, 2.673, 7.716], [-11.57, 5.438, 9.526], [-1.893, 1.404, 9.601], [-13.462, 1.368, 9.615], [-7.672, 5.314, 9.581], [-3.821, 0.022, 9.612], [-5.79, 1.314, 9.651], [-15.398, 0.028, 9.64], [-9.638, 1.292, 9.635], [-3.745, 4.077, 11.482], [-9.847, 2.78, 11.494], [-13.47, 2.765, 11.504], [-11.653, 4.279, 11.517], [-5.695, 2.692, 11.582], [-1.783, 2.658, 11.581], [-7.761, 3.982, 11.587], [-15.316, 4.208, 11.624], [-7.844, 1.178, 11.826], [-11.619, 0.479, 13.315], [-1.544, 1.049, 13.346], [-3.77, 2.508, 13.398], [-5.907, 1.091, 13.367], [-9.123, 5.132, 13.531], [-14.258, 5.132, 13.588], [-3.756, 5.277, 13.583], [-14.184, 2.24, 13.669], [-9.172, 2.303, 13.694], [-11.65, 3.081, 13.865], [-6.613, 3.882, 13.951], [-1.176, 3.869, 14.105], [-7.692, 1.035, 15.356], [-12.906, 0.931, 15.524], [-0.082, 1.004, 15.544], [-10.327, 0.948, 15.545], [-3.878, 3.871, 15.7], [-2.591, 1.133, 15.673], [-8.998, 3.774, 15.707], [-14.138, 3.728, 15.732], [-5.109, 1.086, 15.716], [-6.428, 3.824, 16.775], [-11.566, 3.637, 16.807], [-1.346, 3.811, 16.847], [-11.582, 0.998, 18.041], [-6.47, 1.068, 18.053], [-1.316, 1.069, 18.1], [-9.014, 5.131, 18.073], [-3.884, 5.195, 18.17], [-14.121, 5.126, 18.085], [-8.984, 2.376, 18.047], [-3.885, 2.465, 18.131], [-14.142, 2.367, 18.077], [-11.57, 3.72, 19.304], [-6.472, 3.768, 19.312], [-1.319, 3.779, 19.327], [-12.873, 1.046, 20.537], [-7.761, 1.039, 20.553], [-2.634, 1.068, 20.596], [-10.274, 1.031, 20.533], [-5.174, 1.048, 20.586], [-15.421, 1.055, 20.572], [-9.015, 3.746, 20.545], [-3.896, 3.774, 20.604], [-14.147, 3.766, 20.539], [-11.576, 3.743, 21.792], [-6.442, 3.721, 21.809], [-1.344, 3.795, 21.833], [-11.566, 1.048, 23.02], [-6.458, 0.994, 23.072], [-1.343, 1.071, 23.091], [-8.988, 5.107, 23.015], [-3.888, 5.14, 23.065], [-14.141, 5.187, 22.968], [-9.007, 2.358, 23.027], [-3.859, 2.379, 23.088], [-14.147, 2.454, 23.009]]}}, {"contact_face": "(100)", "contact_strains_percent": [7.0, 0.9], "area_angstrom2": 83.7, "formula": "Au15Si104Ti52", "electron_barrier_eV": 0.28, "hole_barrier_eV": 0.84, "interface_energy_J_per_m2": 0.21, "depth_of_the_deepest_atom_whose_bonding_differs_from_the_bulks_angstrom": 4.0, "k_mesh": [4, 4, 1], "largest_force_eV_per_angstrom": 0.107, "relaxation_settled": true, "thickest_mixed_layer_angstrom": 2.0, "contact_atoms": 67, "contact_atoms_over_3.6_angstrom_from_the_semiconductors": 39, "structure_from_the_learned_potential": {"lattice_angstrom": [[-7.693, 0.0, 0.0], [-3.846, -10.879, 0.0], [1.793, -0.357, 37.57]], "species": ["Ti", "Ti", "Ti", "Au", "Au", "Ti", "Au", "Ti", "Ti", "Ti", "Ti", "Ti", "Ti", "Ti", "Ti", "Si", "Si", "Si", "Si", "Si", "Si", "Si", "Si", "Ti", "Ti", "Si", "Si", "Si", "Si", "Si", "Si", "Si", "Si", "Si", "Si", "Si", "Si", "Si", "Si", "Si", "Si", "Si", "Si", "Si", "Si", "Si", "Si", "Si", "Si", "Si", "Si", "Si", "Si", "Si", "Si", "Si", "Si", "Si", "Si", "Si", "Si", "Si", "Si", "Si", "Si", "Si", "Si", "Si", "Si", "Si", "Si", "Si", "Si", "Si", "Si", "Si", "Si", "Si", "Si", "Si", "Si", "Si", "Si", "Si", "Si", "Si", "Si", "Si", "Si", "Si", "Si", "Si", "Si", "Si", "Si", "Si", "Si", "Si", "Si", "Si", "Si", "Si", "Si", "Si", "Si", "Si", "Si", "Si", "Si", "Si", "Si", "Si", "Si", "Ti", "Ti", "Si", "Si", "Si", "Si", "Si", "Si", "Si", "Si", "Ti", "Ti", "Ti", "Ti", "Ti", "Au", "Ti", "Ti", "Ti", "Au", "Ti", "Au", "Ti", "Ti", "Ti", "Au", "Au", "Au", "Ti", "Ti", "Ti", "Ti", "Ti", "Ti", "Ti", "Ti", "Ti", "Ti", "Ti", "Ti", "Ti", "Ti", "Ti", "Au", "Au", "Au", "Ti", "Ti", "Ti", "Au", "Au", "Au", "Ti", "Ti", "Ti", "Ti", "Ti", "Ti"], "cartesian_positions_angstrom": [[-8.714, -8.106, -15.084], [-0.935, -0.909, -15.058], [-4.836, -4.423, -15.049], [-6.73, -6.298, -14.047], [-10.732, -9.86, -13.996], [-5.742, -8.993, -14.0], [-2.924, -2.69, -13.89], [-3.919, -7.154, -13.915], [-7.735, -10.725, -13.821], [-7.738, -3.659, -13.722], [-1.99, -5.4, -13.627], [-5.664, -1.838, -13.531], [-8.748, -8.201, -12.31], [-0.74, -0.862, -12.262], [-4.875, -4.529, -12.272], [-9.638, -10.679, -12.012], [-5.761, -7.22, -11.946], [-7.779, -5.705, -11.791], [-1.786, -3.326, -11.717], [-3.503, -1.412, -11.695], [-6.527, -9.753, -11.761], [-3.139, -6.55, -11.589], [-6.896, -2.933, -11.556], [-4.001, -8.995, -11.436], [-5.621, -1.509, -10.063], [-9.558, -9.448, -9.807], [-0.02, -0.102, -9.749], [-5.771, -4.125, -9.616], [-3.784, -5.449, -9.618], [-3.732, 0.034, -9.574], [-7.736, -5.356, -9.466], [-1.945, -4.045, -9.494], [-5.668, -9.508, -9.499], [-9.645, -8.21, -7.751], [-7.64, -1.33, -7.716], [-5.721, -2.74, -7.669], [-3.858, -6.823, -7.71], [-7.741, -6.851, -7.687], [-3.826, -1.342, -7.645], [-1.891, -2.647, -7.666], [-5.793, -8.127, -7.63], [-9.621, -9.498, -5.781], [-5.766, -9.532, -5.755], [-5.764, -4.119, -5.758], [-1.91, -4.059, -5.776], [-7.71, -5.455, -5.782], [-3.819, -5.449, -5.789], [-3.867, 0.028, -5.744], [0.024, 0.011, -5.771], [-7.693, -6.8, -3.846], [-3.846, -6.8, -3.846], [-3.846, -1.36, -3.846], [-7.693, -1.36, -3.846], [-5.77, -2.72, -3.846], [-1.923, -2.72, -3.846], [-5.77, -8.159, -3.846], [-9.616, -8.159, -3.846], [-5.77, -4.08, -1.923], [-1.923, -4.08, -1.923], [-5.77, -9.519, -1.923], [-9.616, -9.519, -1.923], [-3.846, 0.0, -1.923], [0.0, 0.0, -1.923], [-3.846, -5.44, -1.923], [-7.693, -5.44, -1.923], [-3.846, -1.36, 0.0], [-7.693, -1.36, 0.0], [-3.846, -6.8, 0.0], [-7.693, -6.8, 0.0], [-5.77, -8.159, 0.0], [-9.616, -8.159, 0.0], [-1.923, -2.72, 0.0], [-5.77, -2.72, 0.0], [-5.77, -9.519, 1.923], [-9.616, -9.519, 1.923], [-1.923, -4.08, 1.923], [-5.77, -4.08, 1.923], [-3.846, -5.44, 1.923], [-7.693, -5.44, 1.923], [0.0, 0.0, 1.923], [-3.846, 0.0, 1.923], [-3.846, -6.8, 3.846], [-7.693, -6.8, 3.846], [-7.693, -1.36, 3.846], [-3.846, -1.36, 3.846], [-1.923, -2.72, 3.846], [-5.77, -2.72, 3.846], [-9.616, -8.159, 3.846], [-5.77, -8.159, 3.846], [-1.941, -4.074, 5.805], [-5.774, -4.086, 5.748], [-9.638, -9.541, 5.762], [-5.739, -9.506, 5.788], [-0.02, -0.033, 5.79], [-3.831, 0.031, 5.752], [-7.703, -5.426, 5.744], [-3.846, -5.424, 5.766], [-7.652, -6.851, 7.592], [-3.876, -1.379, 7.631], [-5.849, -2.697, 7.65], [-9.603, -8.127, 7.63], [-5.676, -8.11, 7.692], [-7.806, -1.397, 7.734], [-3.776, -6.754, 7.689], [-1.988, -2.799, 7.815], [-5.673, -4.177, 9.438], [-7.656, -10.694, 9.45], [-7.743, -5.564, 9.515], [-9.681, -9.551, 9.465], [-7.619, -0.124, 9.672], [-5.787, -9.329, 9.694], [-3.817, -5.558, 9.728], [-1.846, -4.129, 9.905], [-3.718, -2.403, 10.032], [-5.998, -5.869, 11.362], [-8.474, -6.698, 11.568], [-5.306, -3.372, 11.63], [-4.872, -10.388, 11.676], [-9.583, -8.902, 11.68], [-1.864, -2.01, 11.718], [-3.722, -0.331, 11.767], [-7.769, -3.909, 11.846], [-4.082, -7.56, 11.814], [-6.956, -1.27, 12.203], [-3.01, -4.881, 12.232], [-6.615, -8.59, 12.23], [-3.971, -2.194, 13.501], [-9.838, -7.394, 13.718], [-8.856, -10.282, 13.687], [-3.855, -9.383, 13.716], [-7.852, -5.727, 13.812], [-2.083, -0.272, 13.812], [-5.021, -6.621, 13.9], [-6.007, -3.943, 13.9], [-1.161, -3.037, 13.906], [-6.883, -1.207, 14.966], [-3.076, -4.822, 15.011], [-6.857, -8.488, 14.987], [-8.814, -6.643, 16.246], [-4.946, -2.995, 16.23], [-4.939, -10.266, 16.226], [-5.952, -5.759, 16.301], [-2.142, -2.108, 16.264], [-9.761, -9.374, 16.228], [-7.85, -3.898, 16.325], [-3.996, -0.3, 16.178], [-3.946, -7.567, 16.288], [-6.892, -8.461, 17.479], [-3.038, -4.836, 17.52], [-6.879, -1.192, 17.49], [-7.792, -5.73, 18.741], [-3.967, -2.101, 18.771], [-3.966, -9.375, 18.733], [-9.772, -7.537, 18.757], [-5.92, -3.879, 18.759], [-2.112, -0.299, 18.715], [-4.962, -6.639, 18.742], [-8.815, -3.002, 18.768], [-8.789, -10.283, 18.715], [-6.887, -8.466, 19.986], [-3.015, -4.821, 20.002], [-6.897, -1.2, 20.004], [-8.789, -6.616, 21.268], [-4.947, -3.017, 21.333], [-4.974, -10.28, 21.215], [-5.978, -5.725, 21.216], [-2.086, -2.104, 21.273], [-9.776, -9.385, 21.148], [-7.825, -3.916, 21.249], [-3.959, -0.316, 21.243], [-3.974, -7.527, 21.148]]}, "structure_relaxed_in_r2scan": {"lattice_angstrom": [[-7.693, 0.0, 0.0], [-3.846, -10.879, 0.0], [1.836, -0.375, 37.579]], "species": ["Ti", "Ti", "Ti", "Au", "Au", "Ti", "Au", "Ti", "Ti", "Ti", "Ti", "Ti", "Ti", "Ti", "Ti", "Si", "Si", "Si", "Si", "Si", "Si", "Si", "Si", "Ti", "Ti", "Si", "Si", "Si", "Si", "Si", "Si", "Si", "Si", "Si", "Si", "Si", "Si", "Si", "Si", "Si", "Si", "Si", "Si", "Si", "Si", "Si", "Si", "Si", "Si", "Si", "Si", "Si", "Si", "Si", "Si", "Si", "Si", "Si", "Si", "Si", "Si", "Si", "Si", "Si", "Si", "Si", "Si", "Si", "Si", "Si", "Si", "Si", "Si", "Si", "Si", "Si", "Si", "Si", "Si", "Si", "Si", "Si", "Si", "Si", "Si", "Si", "Si", "Si", "Si", "Si", "Si", "Si", "Si", "Si", "Si", "Si", "Si", "Si", "Si", "Si", "Si", "Si", "Si", "Si", "Si", "Si", "Si", "Si", "Si", "Si", "Si", "Si", "Si", "Ti", "Ti", "Si", "Si", "Si", "Si", "Si", "Si", "Si", "Si", "Ti", "Ti", "Ti", "Ti", "Ti", "Au", "Ti", "Ti", "Ti", "Au", "Ti", "Au", "Ti", "Ti", "Ti", "Au", "Au", "Au", "Ti", "Ti", "Ti", "Ti", "Ti", "Ti", "Ti", "Ti", "Ti", "Ti", "Ti", "Ti", "Ti", "Ti", "Ti", "Au", "Au", "Au", "Ti", "Ti", "Ti", "Au", "Au", "Au", "Ti", "Ti", "Ti", "Ti", "Ti", "Ti"], "cartesian_positions_angstrom": [[-8.743, -8.105, -15.099], [-0.95, -0.877, -15.079], [-4.867, -4.424, -15.049], [-6.748, -6.314, -14.051], [-10.766, -9.838, -14.029], [-5.766, -8.967, -14.008], [-2.934, -2.67, -13.942], [-3.873, -7.164, -13.972], [-7.742, -10.725, -13.836], [-7.742, -3.645, -13.732], [-1.986, -5.398, -13.66], [-5.725, -1.816, -13.581], [-8.803, -8.202, -12.373], [-0.818, -0.869, -12.33], [-4.906, -4.462, -12.3], [-9.66, -10.67, -12.066], [-5.68, -7.183, -11.943], [-7.725, -5.662, -11.822], [-1.849, -3.318, -11.736], [-3.543, -1.421, -11.7], [-6.536, -9.747, -11.779], [-3.23, -6.544, -11.601], [-6.954, -2.9, -11.546], [-4.049, -9.034, -11.453], [-5.677, -1.476, -10.071], [-9.524, -9.394, -9.87], [-0.028, -0.086, -9.771], [-5.706, -4.096, -9.606], [-3.743, -5.46, -9.581], [-3.77, 0.027, -9.604], [-7.665, -5.359, -9.494], [-1.894, -4.052, -9.503], [-5.718, -9.551, -9.493], [-9.644, -8.237, -7.756], [-7.635, -1.322, -7.726], [-5.714, -2.755, -7.648], [-3.839, -6.837, -7.69], [-7.746, -6.855, -7.705], [-3.833, -1.353, -7.663], [-1.886, -2.648, -7.672], [-5.791, -8.134, -7.638], [-9.612, -9.501, -5.777], [-5.761, -9.534, -5.76], [-5.779, -4.122, -5.746], [-1.915, -4.063, -5.78], [-7.716, -5.465, -5.793], [-3.83, -5.448, -5.785], [-3.858, 0.016, -5.756], [0.032, 0.005, -5.776], [-7.693, -6.8, -3.846], [-3.846, -6.8, -3.846], [-3.846, -1.36, -3.846], [-7.693, -1.36, -3.846], [-5.77, -2.72, -3.846], [-1.923, -2.72, -3.846], [-5.77, -8.159, -3.846], [-9.616, -8.159, -3.846], [-5.77, -4.08, -1.923], [-1.923, -4.08, -1.923], [-5.77, -9.519, -1.923], [-9.616, -9.519, -1.923], [-3.846, 0.0, -1.923], [0.0, 0.0, -1.923], [-3.846, -5.44, -1.923], [-7.693, -5.44, -1.923], [-3.846, -1.36, 0.0], [-7.693, -1.36, 0.0], [-3.846, -6.8, 0.0], [-7.693, -6.8, 0.0], [-5.77, -8.159, 0.0], [-9.616, -8.159, 0.0], [-1.923, -2.72, 0.0], [-5.77, -2.72, 0.0], [-5.77, -9.519, 1.923], [-9.616, -9.519, 1.923], [-1.923, -4.08, 1.923], [-5.77, -4.08, 1.923], [-3.846, -5.44, 1.923], [-7.693, -5.44, 1.923], [0.0, 0.0, 1.923], [-3.846, 0.0, 1.923], [-3.846, -6.8, 3.846], [-7.693, -6.8, 3.846], [-7.693, -1.36, 3.846], [-3.846, -1.36, 3.846], [-1.923, -2.72, 3.846], [-5.77, -2.72, 3.846], [-9.616, -8.159, 3.846], [-5.77, -8.159, 3.846], [-1.944, -4.075, 5.802], [-5.779, -4.094, 5.75], [-9.656, -9.526, 5.764], [-5.736, -9.486, 5.804], [-0.025, -0.028, 5.785], [-3.845, 0.06, 5.739], [-7.708, -5.435, 5.748], [-3.847, -5.432, 5.777], [-7.655, -6.862, 7.597], [-3.88, -1.388, 7.568], [-5.859, -2.705, 7.645], [-9.619, -8.132, 7.644], [-5.652, -8.093, 7.72], [-7.816, -1.393, 7.711], [-3.759, -6.694, 7.756], [-2.001, -2.787, 7.778], [-5.691, -4.14, 9.481], [-7.686, -10.74, 9.418], [-7.788, -5.555, 9.505], [-9.708, -9.574, 9.469], [-7.641, -0.161, 9.68], [-5.852, -9.324, 9.706], [-3.783, -5.42, 9.769], [-1.722, -4.04, 10.03], [-3.635, -2.456, 9.99], [-5.981, -5.816, 11.349], [-8.462, -6.643, 11.572], [-5.297, -3.309, 11.643], [-4.882, -10.346, 11.673], [-9.587, -8.936, 11.695], [-1.853, -2.077, 11.742], [-3.676, -0.372, 11.752], [-7.729, -3.964, 11.882], [-4.089, -7.495, 11.862], [-7.031, -1.244, 12.227], [-3.046, -4.916, 12.272], [-6.568, -8.585, 12.256], [-3.924, -2.2, 13.569], [-9.792, -7.434, 13.69], [-8.799, -10.327, 13.706], [-3.855, -9.396, 13.706], [-7.775, -5.784, 13.851], [-1.999, -0.331, 13.814], [-5.013, -6.632, 13.947], [-5.883, -4.008, 13.934], [-1.094, -3.089, 13.948], [-6.871, -1.239, 14.978], [-3.054, -4.856, 15.044], [-6.846, -8.479, 14.992], [-8.792, -6.661, 16.27], [-4.937, -3.019, 16.27], [-4.929, -10.292, 16.234], [-5.933, -5.753, 16.354], [-2.11, -2.129, 16.286], [-9.736, -9.381, 16.193], [-7.863, -3.956, 16.356], [-3.999, -0.35, 16.19], [-3.943, -7.602, 16.264], [-6.871, -8.487, 17.492], [-3.025, -4.843, 17.556], [-6.851, -1.204, 17.503], [-7.811, -5.724, 18.771], [-3.984, -2.087, 18.782], [-3.979, -9.361, 18.709], [-9.75, -7.567, 18.725], [-5.894, -3.913, 18.795], [-2.084, -0.336, 18.73], [-4.943, -6.647, 18.744], [-8.789, -3.011, 18.795], [-8.782, -10.285, 18.7], [-6.866, -8.473, 19.957], [-2.997, -4.82, 20.014], [-6.885, -1.212, 19.989], [-8.78, -6.638, 21.24], [-4.923, -3.022, 21.328], [-4.951, -10.289, 21.199], [-5.931, -5.724, 21.223], [-2.061, -2.094, 21.277], [-9.757, -9.369, 21.118], [-7.821, -3.974, 21.27], [-3.969, -0.336, 21.235], [-3.984, -7.566, 21.138]]}}, {"contact_face": "(210)", "contact_strains_percent": [7.0, 1.5], "area_angstrom2": 62.8, "formula": "Au11Si74Ti38", "electron_barrier_eV": 0.28, "hole_barrier_eV": 0.84, "interface_energy_J_per_m2": 0.38, "depth_of_the_deepest_atom_whose_bonding_differs_from_the_bulks_angstrom": 3.9, "k_mesh": [6, 2, 1], "largest_force_eV_per_angstrom": 0.08, "relaxation_settled": true, "thickest_mixed_layer_angstrom": 2.5, "contact_atoms": 49, "contact_atoms_over_3.6_angstrom_from_the_semiconductors": 25, "structure_from_the_learned_potential": {"lattice_angstrom": [[0.0, 5.44, 0.0], [-11.539, 0.0, 0.0], [3.179, 1.537, 35.677]], "species": ["Ti", "Ti", "Au", "Ti", "Ti", "Ti", "Au", "Ti", "Ti", "Au", "Si", "Ti", "Ti", "Ti", "Si", "Si", "Si", "Si", "Si", "Ti", "Si", "Ti", "Si", "Si", "Si", "Si", "Si", "Si", "Si", "Si", "Si", "Si", "Si", "Si", "Si", "Si", "Si", "Si", "Si", "Si", "Si", "Si", "Si", "Si", "Si", "Si", "Si", "Si", "Si", "Si", "Si", "Si", "Si", "Si", "Si", "Si", "Si", "Si", "Si", "Si", "Si", "Si", "Si", "Si", "Si", "Si", "Si", "Si", "Si", "Si", "Si", "Si", "Si", "Si", "Si", "Si", "Si", "Si", "Si", "Si", "Si", "Ti", "Si", "Ti", "Si", "Si", "Si", "Si", "Si", "Si", "Si", "Ti", "Ti", "Ti", "Au", "Ti", "Ti", "Au", "Ti", "Ti", "Ti", "Au", "Ti", "Ti", "Ti", "Au", "Ti", "Ti", "Ti", "Au", "Ti", "Ti", "Ti", "Au", "Ti", "Ti", "Ti", "Au", "Ti", "Ti", "Ti", "Au", "Ti"], "cartesian_positions_angstrom": [[-1.739, 4.181, -14.861], [-4.667, 0.101, -14.726], [-7.485, 0.087, -14.655], [-10.38, 0.072, -14.635], [-1.733, 1.443, -14.525], [-6.392, 2.687, -14.189], [-10.826, 2.726, -13.655], [-3.944, 2.59, -12.858], [-8.572, 4.189, -12.564], [-3.146, -0.175, -12.56], [-1.42, 3.357, -12.541], [-6.048, 0.167, -12.087], [-8.611, 1.468, -12.145], [0.12, -0.057, -12.179], [-6.348, 2.895, -11.684], [-10.424, 3.112, -11.181], [-1.875, 1.445, -11.36], [-4.477, 4.175, -10.668], [-8.188, 5.025, -10.173], [-4.28, 1.43, -10.206], [-6.789, 1.406, -9.914], [-2.058, 3.672, -10.06], [-9.876, 1.31, -9.734], [-0.041, -0.245, -9.559], [-1.92, 1.004, -9.018], [-3.856, 3.13, -8.264], [-3.912, -0.031, -8.195], [-6.058, 2.474, -7.934], [-7.782, 4.091, -7.935], [0.102, 3.994, -7.579], [-9.589, 2.589, -7.732], [-1.774, 2.644, -7.393], [-1.871, 1.263, -5.593], [-9.56, 1.328, -5.759], [-5.851, 1.374, -5.809], [0.067, -0.018, -5.727], [-7.694, -0.087, -5.854], [-3.871, 0.117, -5.78], [0.0, 4.08, -3.846], [-7.693, 4.08, -3.846], [-3.846, 4.08, -3.846], [-9.616, 2.72, -3.846], [-5.77, 2.72, -3.846], [-1.923, 2.72, -3.846], [-9.616, 1.36, -1.923], [-5.77, 1.36, -1.923], [-1.923, 1.36, -1.923], [-7.693, 0.0, -1.923], [-3.846, 0.0, -1.923], [0.0, 0.0, -1.923], [-7.693, 4.08, 0.0], [-3.846, 4.08, 0.0], [0.0, 4.08, 0.0], [-5.77, 2.72, 0.0], [-1.923, 2.72, 0.0], [-9.616, 2.72, 0.0], [-5.77, 1.36, 1.923], [-1.923, 1.36, 1.923], [-9.616, 1.36, 1.923], [-3.846, 0.0, 1.923], [0.0, 0.0, 1.923], [-7.693, 0.0, 1.923], [-3.846, 4.08, 3.846], [0.0, 4.08, 3.846], [-7.693, 4.08, 3.846], [-1.923, 2.72, 3.846], [-9.616, 2.72, 3.846], [-5.77, 2.72, 3.846], [-1.923, 1.377, 5.792], [-9.64, 1.303, 5.707], [-5.763, 1.339, 5.77], [-0.019, -0.027, 5.815], [-7.698, -0.005, 5.747], [-3.837, -0.001, 5.779], [-7.723, 4.02, 7.615], [-1.894, 2.756, 7.712], [-5.762, 2.646, 7.73], [-9.59, 2.512, 7.682], [-11.478, 4.048, 7.76], [-3.853, 4.134, 7.751], [-7.798, 0.678, 8.818], [-6.057, 4.239, 9.693], [-1.769, 1.478, 9.639], [-9.369, 4.09, 9.693], [-3.756, 0.214, 9.643], [-9.88, 1.337, 9.81], [-5.782, 1.54, 9.957], [-0.192, 5.182, 9.901], [-3.596, 3.765, 10.981], [-7.693, 4.126, 11.564], [-1.144, 4.084, 11.924], [-7.964, 1.358, 11.512], [-2.575, 1.649, 12.011], [-5.392, 0.078, 12.137], [-11.058, 1.965, 12.039], [-5.51, 2.816, 12.297], [-10.155, 4.75, 12.315], [-3.185, 4.37, 13.387], [-7.754, 4.453, 13.973], [-0.765, 0.276, 14.185], [-9.425, 1.615, 14.236], [-6.606, 1.556, 14.373], [-3.669, 1.613, 14.36], [-0.763, 2.975, 14.285], [-5.439, 4.349, 14.996], [-10.088, 4.358, 15.344], [-3.089, 4.352, 16.058], [-10.646, 1.626, 16.51], [-7.817, 0.26, 16.627], [-1.963, 1.606, 16.514], [-7.767, 2.974, 16.526], [-4.905, 1.615, 16.582], [-0.841, 4.34, 17.115], [-5.461, 4.332, 17.698], [-10.075, 4.298, 18.174], [-6.026, 1.597, 18.784], [-3.15, 0.257, 18.801], [-8.914, 1.651, 18.792], [-3.128, 2.967, 18.726], [-0.268, 1.625, 18.758], [-7.783, 4.287, 19.32], [-0.851, 4.32, 19.939], [-5.424, 4.272, 20.443]]}, "structure_relaxed_in_r2scan": {"lattice_angstrom": [[0.0, 5.44, 0.0], [-11.539, 0.0, 0.0], [3.147, 1.621, 35.65]], "species": ["Ti", "Ti", "Au", "Ti", "Ti", "Ti", "Au", "Ti", "Ti", "Au", "Si", "Ti", "Ti", "Ti", "Si", "Si", "Si", "Si", "Si", "Ti", "Si", "Ti", "Si", "Si", "Si", "Si", "Si", "Si", "Si", "Si", "Si", "Si", "Si", "Si", "Si", "Si", "Si", "Si", "Si", "Si", "Si", "Si", "Si", "Si", "Si", "Si", "Si", "Si", "Si", "Si", "Si", "Si", "Si", "Si", "Si", "Si", "Si", "Si", "Si", "Si", "Si", "Si", "Si", "Si", "Si", "Si", "Si", "Si", "Si", "Si", "Si", "Si", "Si", "Si", "Si", "Si", "Si", "Si", "Si", "Si", "Si", "Ti", "Si", "Ti", "Si", "Si", "Si", "Si", "Si", "Si", "Si", "Ti", "Ti", "Ti", "Au", "Ti", "Ti", "Au", "Ti", "Ti", "Ti", "Au", "Ti", "Ti", "Ti", "Au", "Ti", "Ti", "Ti", "Au", "Ti", "Ti", "Ti", "Au", "Ti", "Ti", "Ti", "Au", "Ti", "Ti", "Ti", "Au", "Ti"], "cartesian_positions_angstrom": [[-1.742, 4.131, -14.83], [-4.685, 0.042, -14.694], [-7.452, 0.046, -14.686], [-10.384, -0.002, -14.622], [-1.698, 1.39, -14.583], [-6.355, 2.588, -14.172], [-10.808, 2.645, -13.629], [-3.928, 2.494, -12.89], [-8.506, 4.181, -12.654], [-3.126, -0.248, -12.573], [-1.384, 3.257, -12.497], [-6.044, 0.206, -12.049], [-8.615, 1.466, -12.264], [0.08, -0.109, -12.188], [-6.315, 2.897, -11.681], [-10.287, 3.212, -11.167], [-1.905, 1.369, -11.302], [-4.478, 4.196, -10.687], [-8.233, 5.046, -10.233], [-4.334, 1.491, -10.176], [-6.852, 1.464, -9.914], [-2.136, 3.621, -10.027], [-9.899, 1.341, -9.738], [-0.128, -0.186, -9.6], [-1.972, 1.049, -8.948], [-3.88, 3.161, -8.206], [-3.975, -0.012, -8.17], [-6.074, 2.453, -7.932], [-7.789, 4.104, -7.96], [0.083, 4.036, -7.626], [-9.612, 2.611, -7.736], [-1.802, 2.703, -7.337], [-1.868, 1.256, -5.588], [-9.561, 1.343, -5.763], [-5.851, 1.375, -5.798], [0.072, -0.018, -5.736], [-7.698, -0.08, -5.859], [-3.872, 0.103, -5.767], [0.0, 4.08, -3.846], [-7.693, 4.08, -3.846], [-3.846, 4.08, -3.846], [-9.616, 2.72, -3.846], [-5.77, 2.72, -3.846], [-1.923, 2.72, -3.846], [-9.616, 1.36, -1.923], [-5.77, 1.36, -1.923], [-1.923, 1.36, -1.923], [-7.693, 0.0, -1.923], [-3.846, 0.0, -1.923], [0.0, 0.0, -1.923], [-7.693, 4.08, 0.0], [-3.846, 4.08, 0.0], [0.0, 4.08, 0.0], [-5.77, 2.72, 0.0], [-1.923, 2.72, 0.0], [-9.616, 2.72, 0.0], [-5.77, 1.36, 1.923], [-1.923, 1.36, 1.923], [-9.616, 1.36, 1.923], [-3.846, 0.0, 1.923], [0.0, 0.0, 1.923], [-7.693, 0.0, 1.923], [-3.846, 4.08, 3.846], [0.0, 4.08, 3.846], [-7.693, 4.08, 3.846], [-1.923, 2.72, 3.846], [-9.616, 2.72, 3.846], [-5.77, 2.72, 3.846], [-1.92, 1.36, 5.788], [-9.645, 1.311, 5.705], [-5.764, 1.343, 5.769], [-0.007, -0.047, 5.829], [-7.706, -0.001, 5.741], [-3.843, -0.01, 5.784], [-7.714, 4.046, 7.616], [-1.868, 2.754, 7.692], [-5.79, 2.641, 7.732], [-9.415, 2.378, 7.746], [-11.402, 3.982, 7.75], [-3.849, 4.127, 7.753], [-7.854, 0.703, 8.859], [-6.06, 4.227, 9.705], [-1.775, 1.455, 9.605], [-9.397, 4.045, 9.691], [-3.794, 0.221, 9.626], [-9.931, 1.281, 9.927], [-5.827, 1.55, 9.96], [-0.218, 5.14, 9.863], [-3.538, 3.77, 10.976], [-7.717, 4.142, 11.579], [-1.13, 4.094, 11.915], [-7.967, 1.39, 11.535], [-2.538, 1.609, 11.989], [-5.353, 0.092, 12.122], [-11.007, 2.067, 12.082], [-5.502, 2.82, 12.256], [-10.188, 4.838, 12.322], [-3.169, 4.374, 13.386], [-7.733, 4.582, 13.975], [-0.77, 0.307, 14.234], [-9.385, 1.725, 14.242], [-6.595, 1.609, 14.375], [-3.644, 1.644, 14.334], [-0.751, 2.993, 14.307], [-5.411, 4.394, 14.985], [-10.055, 4.4, 15.337], [-3.099, 4.406, 16.044], [-10.633, 1.641, 16.502], [-7.796, 0.295, 16.638], [-1.961, 1.64, 16.514], [-7.76, 3.005, 16.521], [-4.9, 1.646, 16.576], [-0.842, 4.368, 17.092], [-5.458, 4.359, 17.681], [-10.074, 4.312, 18.172], [-6.022, 1.608, 18.773], [-3.142, 0.276, 18.778], [-8.932, 1.65, 18.771], [-3.138, 2.994, 18.699], [-0.27, 1.66, 18.737], [-7.786, 4.254, 19.294], [-0.873, 4.347, 19.903], [-5.461, 4.261, 20.394]]}}], "notes_on_the_results": {"notes": ["in all of its cells the two crystals have mixed, so the interface isn't abrupt: the barrier there is that of the mixed layer found, and not of the contact's own crystal and face, and the interface energy includes the heat of that reaction, as far as this thin cell and short search let it go", "the search could add or remove atoms at the chemical potentials given, as if from a reservoir, and the interface energy includes what that gained; had the two crystals been their only source, with pure elements left over, the same cells would give 0.44 J/m², or less if those elements reacted in turn"]}, "run_times": ["structure search with the learned potential PET-MAD, 4 runs (81 to 179 atoms): 362 to 859 s each on 16 vCPUs (AMD EPYC, Intel Xeon).", "r²SCAN relaxation in our DFT code, 3 runs (123 to 179 atoms): 193 to 414 s each on 16 vCPUs (AMD EPYC, Intel Xeon).", "r²SCAN single point in our DFT code (179 atoms): 1,198 s on 16 vCPUs (AMD EPYC).", "r²SCAN single point in our DFT code, 2 runs (123 to 171 atoms): 85 to 214 s each on 16 vCPUs (AMD EPYC)."]}